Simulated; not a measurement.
{"formula": "ZnNiP4O12", "space_group": "C2/c", "property": "altermagnetism and spin splitting", "method": {"name": "r²SCAN+U (U = 2.4 eV on Ni)", "program": "dft", "known_error": "Its classing of a given order agreed with a second analysis for all 137 antiferromagnets in our tests, and r²SCAN overstated the largest splitting by 40% in the one metal that we set against photoemission (Yang et al., arXiv:2405.12575)."}, "notes": ["A mean splitting is over a k-mesh with points where symmetry allows no splitting, which in our tests made it typically 5% too low, and can hide most of a small one.", "The search can miss an order that alternates from cell to cell, which would be no altermagnet. In our tests on 166 altermagnets that such a search had put below all other sorts of order, a missed one cut that lead by over 25% in a quarter of them, and lay below the altermagnet in two.", "The remaining notes are on the crystal's structure and ground state.", "In our tests on oxides of divalent Mn or Ni, the gap in r²SCAN with a U was mostly too narrow, by up to 1.8 eV.", "r²SCAN+U can choose the wrong magnetic order, or give one to a crystal that really has none."], "structure": {"cell": {"a": 11.695, "b": 8.265, "c": 9.898, "beta": 118.53}, "sites": [["Zn", "4e", 0, 0.5514, 0.25], ["Ni", "4c", 0.25, 0.25, 0], ["P", "8f", 0.01, 0.2374, 0.4777], ["P", "8f", 0.1966, 0.0071, 0.6981], ["O", "8f", 0.034, 0.3808, 0.4074], ["O", "8f", 0.0498, 0.2563, 0.9174], ["O", "8f", 0.0749, 0.1093, 0.1536], ["O", "8f", 0.1447, 0.1433, 0.5677], ["O", "8f", 0.2019, 0.4148, 0.8232], ["O", "8f", 0.2344, 0.0749, 0.8508]], "relaxed_in": "r²SCAN+U (U = 2.4 eV on Ni)", "starting_structure": "a calculated one from the Materials Project"}, "values": {"is_altermagnet": true, "largest_spin_moment_within_a_sphere_μB": 1.74, "wave_type": "d", "mean_splitting_in_the_top_1_eV_of_filled_states_eV": 0.021, "mean_splitting_in_the_bottom_1_eV_of_empty_states_eV": 0.005, "largest_splitting_in_those_filled_states_eV": 0.127, "is_clearly_below_other_sorts_of_order": false, "best_other_order_less_best_altermagnet_meV_per_magnetic_atom": 0.0}, "ground_state": {"method": "r²SCAN+U", "program": "dft", "energy_above_hull_meV_per_atom": 1, "magnetic_order": "antiferromagnetic"}, "notes_on_the_results": {"notes": ["In the calculated order, spins are opposed in all of the Ni–Ni pairs at 5.57 Å and in all at 6.45 Å. The real crystal's pattern can be another.", "It is an altermagnet, of d-wave type. No translation or inversion takes one spin's atoms to the other's, but a twofold rotation does. So the two spins' bands are split, with a sign that changes across two surfaces through Γ. Of the orders that were searched, the best that isn't an altermagnet lies within 0.5 meV per Ni of it, which is too close to rank. That compares the best order of each sort on the structure and k-points of the search's rougher runs, and so leaves out what each gains by relaxing. Some planes of its magnetic atoms lie 6.1 Å apart, and with the spins reversed in every other period across those it would be no altermagnet. With no atom moved, that order lies 1.2 meV per Ni higher. The energy that is given for the best other order counts that one too.", "The splittings leave out spin–orbit coupling, and are between each band and the same band of the other spin at its k-point. The largest splitting found in the top 1 eV of the filled states is 0.13 eV, between −0.47 and −0.34 eV from the valence top, at a point near k = (0.96, 0.17, −0.12). Bands are paired in order of energy, which understates a splitting where they cross. Here k is in the reciprocal axes of the conventional cell."]}, "run_times": {"this_property": ["r²SCAN+U single point, 2 runs (spin-polarised): 21 s (36 atoms, 36 k-points) and 45 s (72 atoms, 18 k-points) on 16 vCPUs (AMD EPYC)."]}}